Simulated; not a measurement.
{"material": "ZrGe₂ on AlN(0001)", "family": "contacts to nitride semiconductors", "design": {"semiconductor": "AlN", "face": "(0001)", "contact": "ZrGe2"}, "name": "ZrGe₂ on AlN(0001)", "semiconductor": "AlN", "semiconductor_face": "(0001)", "contact": "ZrGe2", "contact_structure": "C49", "contact_space_group": "Cmcm", "spin": "none, so any magnetic order is left out", "terminating_element": null, "segregated_element": null, "method": "Periodic cells of alternating semiconductor and contact, each with two interfaces and its own orientation of the contact, which takes the strain. The learned potential PET-MAD chose each cell's endings and arrangement. Our DFT code then relaxed all but the semiconductor's middle in r²SCAN (PAW, 480 eV). A barrier joins r²SCAN's Fermi level to the bulk's HSE06 band edges through the electrostatic potential in that middle, with spin–orbit coupling in the valence edge. It is the named face's, and the interface energy is the mean of that face's and the opposite one's. The interface energy is against the bulk semiconductor and the strained contact, whose strain energy is the learned potential's, at the chemical potentials given, which are in the middle of any range that is left free, and against the pure element for any added atoms. That with no reservoir has each cell at the potentials that favour it least, of those that the two crystals allow. A relaxation has settled once its forces are under 0.12 eV/Å and the next step promises under 0.03 eV, or once they are under 0.35 eV/Å and two steps have gained under 0.03 eV.", "check_against_measurements": {"summary": "This method failed its comparison with measurements on such contacts. Against published electron barriers of 13 contacts on GaN and AlN, it was 1.16 eV off (root mean square), though studies of n-type and p-type layers differ by more than that among themselves. Within one study, the difference between two contacts was 1.00 eV off, which is worse than the 0.42 eV of predicting none. AlGaN₂, BN, most compounds and interface energies are unchecked. That comparison came before the search was made to favour stoichiometric faces, and a rerun of most of its cases was still worse than predicting none. The calculated gaps of GaN and AlN are 3.15 and 5.61 eV, against a measured 3.43 (Liu et al., MRS Proceedings) and 6.02 (Physical Review B 82, 075208, 2010). So these values are this method's, and aren't known to be a real contact's.", "properties": {}}, "notes": ["with one cell, the barrier is that of the arrangement found, and another search could give a different one", "on this polar face the barrier is rough, as the potential's slope in the semiconductor's middle is followed in a straight line to the face", "every interface is clean and at 0 K; the search lets the outer 3 to 4 Å of each crystal mix, which for a reactive metal can take up most or all of the contact, as that may be only 11 Å thick", "the search is short and can miss the lowest arrangement, and the barriers have no image lowering or band bending", "the k-mesh is shifted to leave out the zone's centre, so states at a band's very edge aren't sampled; a negative barrier means that the Fermi level lies in the band, and its size is rough", "VASP supplied the band edges' small steps from the k-mesh to the true extrema, and the spin–orbit shift", "in choosing the cells, any more or less N than a stoichiometric face has was priced at whichever end of the semiconductor's range of chemical potentials favours it least", "the search could add or remove outer atoms, so the element that meets the contact needn't be the one that usually ends this face"], "electron_barrier_eV": 2.71, "hole_barrier_eV": 2.9, "hse06_band_gap_eV": 5.61, "interface_energy_J_per_m2": 1.76, "interface_energy_with_no_reservoir_J_per_m2": 2.03, "values_are": "means over the cells", "cells_without_a_result": 0, "barrier_standard_error_eV": 0.27, "barrier_standard_error_is": "from the 0.27 eV by which such a contact's cells usually scatter", "chemical_potentials_against_the_elements_eV": {"Al": -1.63, "N": -1.63, "Zr": -0.94, "Ge": -0.47}, "cells": [{"contact_face": "(010)", "contact_strains_percent": [0.4, -3.5], "area_angstrom2": 41.8, "formula": "Al45Ge27N45Zr15", "electron_barrier_eV": 2.71, "hole_barrier_eV": 2.9, "interface_energy_J_per_m2": 1.76, "rough_electron_barrier_at_the_opposite_face_eV": 2.29, "k_mesh": [6, 4, 1], "largest_force_eV_per_angstrom": 0.117, "relaxation_settled": true, "thickest_mixed_layer_angstrom": 0.0, "contact_atoms": 42, "contact_atoms_over_3.6_angstrom_from_the_semiconductors": 30, "structure_from_the_learned_potential": {"lattice_angstrom": [[0.0, 5.38, 0.0], [-7.765, -2.69, 0.0], [0.55, -0.301, 41.248]], "species": ["Ge", "Ge", "Ge", "Ge", "Ge", "Ge", "Zr", "Zr", "Zr", "N", "N", "N", "N", "N", "Al", "Al", "Al", "Al", "Al", "N", "N", "N", "N", "N", "Al", "Al", "Al", "Al", "Al", "N", "N", "N", "N", "N", "Al", "Al", "Al", "Al", "Al", "N", "N", "N", "N", "N", "Al", "Al", "Al", "Al", "Al", "N", "N", "N", "N", "N", "Al", "Al", "Al", "Al", "Al", "N", "N", "N", "N", "N", "Al", "Al", "Al", "Al", "Al", "N", "N", "N", "N", "N", "Al", "Al", "Al", "Al", "Al", "N", "N", "N", "N", "N", "Al", "Al", "Al", "Al", "Al", "N", "N", "N", "N", "N", "Al", "Al", "Al", "Al", "Al", "Ge", "Ge", "Ge", "Zr", "Zr", "Zr", "Ge", "Ge", "Ge", "Ge", "Ge", "Ge", "Zr", "Zr", "Zr", "Ge", "Ge", "Ge", "Ge", "Ge", "Ge", "Zr", "Zr", "Zr", "Ge", "Ge", "Ge", "Ge", "Ge", "Ge", "Zr", "Zr", "Zr"], "cartesian_positions_angstrom": [[-4.444, -0.318, -14.826], [-7.024, 2.35, -14.799], [-1.851, 2.39, -14.787], [-3.105, 0.951, -13.098], [-5.698, -1.691, -13.07], [-0.517, 3.688, -13.05], [-5.677, 0.963, -12.262], [-0.538, 0.956, -12.253], [-3.117, 3.658, -12.095], [-1.589, 2.64, -10.376], [-4.622, 2.646, -10.367], [-3.106, -0.173, -10.309], [-6.207, 0.115, -10.27], [-0.006, 0.113, -10.266], [-3.106, 1.67, -9.724], [-4.701, -0.924, -9.67], [-1.513, 4.452, -9.67], [-7.756, -0.79, -9.611], [-6.219, 1.898, -9.612], [-3.106, 1.763, -7.818], [-1.538, 4.468, -7.789], [-4.674, -0.909, -7.788], [-6.212, 1.818, -7.757], [-7.765, -0.871, -7.757], [-3.106, -0.018, -7.185], [-4.642, 2.683, -7.166], [-1.57, 2.682, -7.165], [-0.007, 0.013, -7.154], [-6.206, 0.013, -7.153], [-6.209, 0.003, -5.274], [-3.106, -0.005, -5.294], [-4.652, 2.686, -5.282], [-0.004, 0.003, -5.275], [-1.561, 2.686, -5.282], [-0.002, 1.797, -4.671], [-4.656, -0.899, -4.673], [-6.211, 1.797, -4.672], [-1.556, 4.481, -4.673], [-3.106, 1.786, -4.67], [0.0, 1.793, -2.781], [-4.659, -0.897, -2.781], [-6.212, 1.793, -2.781], [-1.553, 4.483, -2.781], [-3.106, 1.793, -2.781], [-6.212, 0.0, -2.193], [-3.106, 0.0, -2.193], [-4.659, 2.69, -2.193], [0.0, 0.0, -2.193], [-1.553, 2.69, -2.193], [-6.212, 0.0, -0.294], [-3.106, 0.0, -0.294], [-4.659, 2.69, -0.294], [0.0, 0.0, -0.294], [-1.553, 2.69, -0.294], [0.0, 1.793, 0.294], [-4.659, -0.897, 0.294], [-6.212, 1.793, 0.294], [-1.553, 4.483, 0.294], [-3.106, 1.793, 0.294], [0.0, 1.793, 2.193], [-4.659, -0.897, 2.193], [-6.212, 1.793, 2.193], [-1.553, 4.483, 2.193], [-3.106, 1.793, 2.193], [-6.212, 0.0, 2.781], [-3.106, 0.0, 2.781], [-4.659, 2.69, 2.781], [0.0, 0.0, 2.781], [-1.553, 2.69, 2.781], [-6.211, 0.001, 4.691], [-3.105, -0.002, 4.687], [-4.659, 2.687, 4.687], [-0.0, 0.003, 4.685], [-1.553, 2.69, 4.691], [0.0, 1.794, 5.267], [-4.657, -0.9, 5.263], [-6.216, 1.796, 5.264], [-1.55, 4.486, 5.264], [-3.107, 1.79, 5.263], [-4.654, -0.905, 7.175], [-3.109, 1.785, 7.176], [-1.542, 4.491, 7.175], [-6.222, 1.801, 7.175], [-7.764, -0.892, 7.181], [-1.56, 2.698, 7.733], [-6.204, 0.008, 7.734], [-3.1, -0.012, 7.744], [-4.664, 2.678, 7.744], [0.001, 0.012, 7.765], [-1.579, 2.706, 9.64], [-6.186, 0.016, 9.641], [-4.667, 2.651, 9.67], [-3.1, -0.039, 9.672], [-0.0, 0.047, 9.722], [-3.104, 1.765, 10.244], [-4.664, -0.925, 10.247], [-0.001, 1.869, 10.251], [-1.53, 4.481, 10.327], [-6.237, 1.791, 10.328], [-0.002, 3.303, 12.495], [-2.598, 0.761, 12.652], [-5.173, 3.453, 12.656], [-0.004, 0.684, 13.465], [-5.184, 0.746, 13.5], [-2.589, 3.434, 13.5], [-6.475, -0.633, 15.658], [-1.288, 2.058, 15.659], [-1.291, 4.748, 15.674], [-3.878, 2.053, 15.67], [-6.473, 2.062, 15.675], [-3.885, -0.635, 15.67], [-5.181, 3.409, 17.885], [-2.587, 0.72, 17.885], [-0.002, 3.409, 17.892], [-5.178, 0.718, 18.668], [-2.591, 3.408, 18.668], [-0.002, 0.719, 18.673], [-3.887, 2.066, 20.418], [-1.3, 4.755, 20.419], [-6.475, -0.623, 20.421], [-3.888, -0.623, 21.228], [-1.3, 2.066, 21.227], [-6.476, 2.066, 21.226], [-2.587, 0.72, 23.425], [0.0, 3.408, 23.423], [-5.178, 3.407, 23.422], [-5.176, 0.722, 23.429], [-2.588, 3.412, 23.426], [-0.0, 0.719, 23.426], [-3.879, 2.077, 25.629], [-1.294, 4.763, 25.629], [-6.478, -0.636, 25.624]]}, "structure_relaxed_in_r2scan": {"lattice_angstrom": [[0.0, 5.38, 0.0], [-7.765, -2.69, 0.0], [0.526, -0.221, 41.24]], "species": ["Ge", "Ge", "Ge", "Ge", "Ge", "Ge", "Zr", "Zr", "Zr", "N", "N", "N", "N", "N", "Al", "Al", "Al", "Al", "Al", "N", "N", "N", "N", "N", "Al", "Al", "Al", "Al", "Al", "N", "N", "N", "N", "N", "Al", "Al", "Al", "Al", "Al", "N", "N", "N", "N", "N", "Al", "Al", "Al", "Al", "Al", "N", "N", "N", "N", "N", "Al", "Al", "Al", "Al", "Al", "N", "N", "N", "N", "N", "Al", "Al", "Al", "Al", "Al", "N", "N", "N", "N", "N", "Al", "Al", "Al", "Al", "Al", "N", "N", "N", "N", "N", "Al", "Al", "Al", "Al", "Al", "N", "N", "N", "N", "N", "Al", "Al", "Al", "Al", "Al", "Ge", "Ge", "Ge", "Zr", "Zr", "Zr", "Ge", "Ge", "Ge", "Ge", "Ge", "Ge", "Zr", "Zr", "Zr", "Ge", "Ge", "Ge", "Ge", "Ge", "Ge", "Zr", "Zr", "Zr", "Ge", "Ge", "Ge", "Ge", "Ge", "Ge", "Zr", "Zr", "Zr"], "cartesian_positions_angstrom": [[-4.418, -0.373, -14.808], [-7.002, 2.29, -14.787], [-1.819, 2.334, -14.791], [-3.093, 0.921, -13.089], [-5.682, -1.76, -13.032], [-0.515, 3.609, -13.029], [-5.673, 0.886, -12.291], [-0.523, 0.864, -12.279], [-3.112, 3.627, -12.104], [-1.593, 2.653, -10.322], [-4.619, 2.651, -10.318], [-3.109, -0.143, -10.26], [-6.206, 0.105, -10.245], [-0.012, 0.105, -10.241], [-3.107, 1.685, -9.71], [-4.694, -0.921, -9.673], [-1.525, 4.459, -9.67], [-7.763, -0.794, -9.628], [-6.214, 1.891, -9.631], [-3.106, 1.771, -7.784], [-1.536, 4.476, -7.764], [-4.678, -0.903, -7.765], [-6.215, 1.821, -7.748], [-7.764, -0.869, -7.746], [-3.108, -0.014, -7.191], [-4.647, 2.688, -7.174], [-1.567, 2.688, -7.172], [-0.004, 0.018, -7.164], [-6.209, 0.018, -7.164], [-6.211, 0.007, -5.268], [-3.106, -0.003, -5.283], [-4.655, 2.691, -5.274], [-0.002, 0.007, -5.268], [-1.558, 2.691, -5.273], [-0.002, 1.8, -4.678], [-4.658, -0.895, -4.681], [-6.211, 1.8, -4.679], [-1.555, 4.484, -4.681], [-3.107, 1.789, -4.68], [0.0, 1.793, -2.781], [-4.659, -0.897, -2.781], [-6.212, 1.793, -2.781], [-1.553, 4.483, -2.781], [-3.106, 1.793, -2.781], [-6.212, 0.0, -2.193], [-3.106, 0.0, -2.193], [-4.659, 2.69, -2.193], [0.0, 0.0, -2.193], [-1.553, 2.69, -2.193], [-6.212, 0.0, -0.294], [-3.106, 0.0, -0.294], [-4.659, 2.69, -0.294], [0.0, 0.0, -0.294], [-1.553, 2.69, -0.294], [0.0, 1.793, 0.294], [-4.659, -0.897, 0.294], [-6.212, 1.793, 0.294], [-1.553, 4.483, 0.294], [-3.106, 1.793, 0.294], [0.0, 1.793, 2.193], [-4.659, -0.897, 2.193], [-6.212, 1.793, 2.193], [-1.553, 4.483, 2.193], [-3.106, 1.793, 2.193], [-6.212, 0.0, 2.781], [-3.106, 0.0, 2.781], [-4.659, 2.69, 2.781], [0.0, 0.0, 2.781], [-1.553, 2.69, 2.781], [-6.213, -0.006, 4.682], [-3.105, -0.01, 4.678], [-4.66, 2.68, 4.678], [-0.0, -0.003, 4.676], [-1.553, 2.684, 4.682], [-0.001, 1.786, 5.278], [-4.659, -0.908, 5.268], [-6.217, 1.789, 5.272], [-1.548, 4.479, 5.272], [-3.107, 1.782, 5.268], [-4.66, -0.924, 7.165], [-3.109, 1.767, 7.166], [-1.54, 4.476, 7.17], [-6.227, 1.787, 7.171], [-7.766, -0.902, 7.18], [-1.564, 2.684, 7.756], [-6.204, -0.006, 7.757], [-3.103, -0.034, 7.754], [-4.664, 2.657, 7.758], [-0.001, 0.003, 7.793], [-1.589, 2.692, 9.646], [-6.181, 0.002, 9.646], [-4.66, 2.61, 9.66], [-3.107, -0.082, 9.653], [-0.0, 0.053, 9.727], [-3.094, 1.721, 10.235], [-4.674, -0.964, 10.237], [-0.002, 1.882, 10.284], [-1.523, 4.473, 10.327], [-6.244, 1.78, 10.337], [0.002, 3.334, 12.454], [-2.6, 0.821, 12.622], [-5.179, 3.512, 12.624], [-0.005, 0.725, 13.461], [-5.18, 0.803, 13.508], [-2.587, 3.489, 13.508], [-6.473, -0.587, 15.674], [-1.295, 2.1, 15.675], [-1.291, 4.791, 15.688], [-3.884, 2.106, 15.691], [-6.475, 2.108, 15.69], [-3.886, -0.588, 15.695], [-5.181, 3.445, 17.902], [-2.587, 0.756, 17.901], [-0.001, 3.445, 17.904], [-5.178, 0.752, 18.666], [-2.591, 3.443, 18.664], [-0.003, 0.755, 18.673], [-3.882, 2.096, 20.412], [-1.295, 4.783, 20.412], [-6.47, -0.595, 20.414], [-3.884, -0.594, 21.227], [-1.296, 2.093, 21.226], [-6.471, 2.092, 21.225], [-2.589, 0.752, 23.427], [-0.0, 3.435, 23.422], [-5.178, 3.436, 23.421], [-5.178, 0.744, 23.438], [-2.588, 3.44, 23.438], [-0.002, 0.741, 23.433], [-3.876, 2.099, 25.638], [-1.286, 4.79, 25.632], [-6.462, -0.61, 25.626]]}}], "notes_on_the_results": {"notes": ["the search could add or remove atoms at the chemical potentials given, as if from a reservoir, and the interface energy includes what that gained; had the two crystals been their only source, with pure elements left over, the same cells would give 2.03 J/m², or less if those elements reacted in turn"]}, "run_times": ["structure search with the learned potential PET-MAD (132 atoms): 804 s on 16 vCPUs (AMD EPYC).", "r²SCAN relaxation in our DFT code (132 atoms): 253 s on 16 vCPUs (Intel Xeon).", "r²SCAN single point in our DFT code (132 atoms): 567 s on 16 vCPUs (Intel Xeon)."]}